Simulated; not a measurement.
{"formula": "Mg7Ag12Ga", "space_group": "R3m", "property": "Bader charges", "method": {"name": "r²SCAN, with Bader's analysis of the density", "program": "our DFT code", "known_error": "In our tests on over 100 crystals, our DFT code's and VASP's mean charges of an element differed by 0.01 e in the median, and by about 0.3 e at most, in perchlorates, where our DFT code's match a calculation with all the electrons."}, "notes": ["Sites are numbered by element in the order of the structure's list, and are given only where an element's atoms differ by 0.05 e or more.", "A Bader charge is not an oxidation state: in a salt it's usually smaller, and in an alloy it also counts how the atoms share the space.", "Our own script averages the atoms' charges, and gives any maximum of the density on a bond between two like atoms of a non-metal or metalloid to those atoms.", "Electrons between the atoms, as in an electride, count as an atom's unless the density has a maximum there."], "values": {"mean_charges_e": {"Mg": 1.57, "Ag": -0.91, "Ga": -0.04}, "charges_of_unlike_sites_e": {"Ag1": -0.87, "Ag2": -1.6, "Ag3": -0.7, "Ag4": -0.31, "Ag5": -0.65, "Ag6": -1.55, "Ag7": -0.92, "Ag8": -0.66, "Ag9": -0.3, "Ag10": -1.3, "Ag11": -1.36, "Ag12": -0.7}, "mean_basin_volumes_Å3": {"Mg": 6.2, "Ag": 24.3, "Ga": 17.7}}, "structure": {"cell": {"a": 4.635, "c": 56.776}, "sites": [["Mg", "3a", 0, 0, 0], ["Mg", "3a", 0, 0, 0.1009], ["Mg", "3a", 0, 0, 0.2012], ["Mg", "3a", 0, 0, 0.3994], ["Mg", "3a", 0, 0, 0.5005], ["Mg", "3a", 0, 0, 0.6012], ["Mg", "3a", 0, 0, 0.8009], ["Ag", "3a", 0, 0, 0.0506], ["Ag", "3a", 0, 0, 0.1509], ["Ag", "3a", 0, 0, 0.25], ["Ag", "3a", 0, 0, 0.3001], ["Ag", "3a", 0, 0, 0.3498], ["Ag", "3a", 0, 0, 0.4502], ["Ag", "3a", 0, 0, 0.5514], ["Ag", "3a", 0, 0, 0.6507], ["Ag", "3a", 0, 0, 0.7005], ["Ag", "3a", 0, 0, 0.7507], ["Ag", "3a", 0, 0, 0.8519], ["Ag", "3a", 0, 0, 0.9493], ["Ga", "3a", 0, 0, 0.9007]], "relaxed_in": "r²SCAN", "starting_structure": "a calculated one from the Materials Project"}, "ground_state": {"method": "r²SCAN", "program": "our DFT code", "energy_above_hull_meV_per_atom": 13, "magnetic_order": "none"}, "run_times": {"this_property": ["Our DFT code, r²SCAN single point with Bader charges (20 atoms, 289 k-points): 44 s on 16 vCPUs (Intel Xeon)."]}}